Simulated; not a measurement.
{"formula": "InCrF5", "space_group": "Immm", "property": "magnetic ground state among collinear orders", "method": {"name": "r²SCAN+U (U = 1 eV on Cr)", "program": "dft", "known_error": "On oxides and halides with a U in our tests, it told rightly whether a magnet has a net moment or is an antiferromagnet in 158 of 184, missed measured ordered moments by 0.3 μB on average, and gave an order to 10 of 11 that really have none. Its competing phases and elements may have used any of our builds. Put on one zero, their energies agreed within 0.13 meV per atom in nine of ten, but about one magnetic run in fifty ended in another state."}, "notes": ["The moments are spins alone, and a site's is that within a sphere whose radius is about 0.4 of its atom's shortest bond.", "In our tests on five chlorides and bromides, the gap in r²SCAN with a U was up to 1.5 eV too narrow. We have tested no fluoride, whose gap may be several eV too narrow."], "caution": "Some of these results are doubtful; see the notes after them.", "structure": {"cell": {"a": 4.028, "b": 6.583, "c": 8.017}, "sites": [["In", "2a", 0, 0, 0], ["Cr", "2c", 0.5, 0.5, 0], ["F", "2b", 0, 0.5, 0.5], ["F", "4g", 0, 0.3137, 0], ["F", "4i", 0, 0, 0.2594]], "relaxed_in": "r²SCAN+U (U = 1 eV on Cr)", "starting_structure": "a calculated one from the Alexandria database"}, "values": {"magnetic_order": "antiferromagnetic", "kind_of_order_is_decided_in_this_method": true, "net_moment_μB_per_formula_unit": 0.0, "site_moments_μB": {"Cr": [3.08, -3.08]}, "list_of_orders": [{"order": "the ground state's order (spins opposed in all of the Cr–Cr pairs at 4.03 Å, half at 5.56 Å and all at 6.58 Å)", "energy_meV_per_magnetic_atom": -2.4}, {"order": "spins opposed in all of the Cr–Cr pairs at 4.03 Å, half at 5.56 Å and none at 6.58 Å", "energy_meV_per_magnetic_atom": -2.3}, {"order": "parallel spins", "energy_meV_per_magnetic_atom": 0}, {"order": "spins opposed in none of the Cr–Cr pairs at 4.03 Å, half at 5.56 Å and all at 6.58 Å", "energy_meV_per_magnetic_atom": 0.1}]}, "ground_state": {"method": "r²SCAN+U", "program": "dft", "energy_above_hull_meV_per_atom": 133}, "notes_on_the_results": {"notes": ["By their coarse meshes of k-points, the list's energies can be several meV off.", "Spins are opposed in all of the Cr–Cr pairs at 4.03 Å and in half at 5.56 Å. The spins form alternating (110) layers, 3.4 Å apart.", "This is the lowest state found from five collinear starts. The list's distances and energies, per Cr, are from rougher runs with fewer k-points, on the structure relaxed from parallel spins. With the full k-points, and relaxed only where that promised a gain, this state lies 2.4 meV per Cr below parallel spins. Relaxing this order promised next to no gain, so its structure is the one to which the parallel start relaxed. The list leaves out further states, from +0.3 up.", "The electrons with a U may settle in several states, and this is the lowest that a search found in this cell."]}}